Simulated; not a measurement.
{"formula": "LiGaMo2O8", "space_group": "P-1", "property": "Seebeck coefficient against doping and temperature", "of": {"carriers": "electrons"}, "method": {"name": "Boltzmann equation at a constant relaxation time, on r²SCAN's bands with spin–orbit coupling", "program": "The DFT code and BoltzTraP2 26.3.1", "known_error": "In our only tests with gaps over 1 eV in r²SCAN, on three oxides and TiCoSb, whose gaps reach 2.2 eV, it fell short of all 14 measured coefficients, typically by a third."}, "notes": ["BoltzTraP2 interpolated the bands from 71 k-points that symmetry leaves distinct, and misses further points near the edges by about 4 meV.", "Each mass is that of one parabolic band with as many electrons and the same conductivity or Seebeck coefficient.", "The values without an axis are for grains of all orientations side by side. In so low a symmetry the axes are the conductivity's principal ones, which are found anew at each doping and temperature.", "While one sign of carrier conducts, the coefficient depends on how the relaxation time changes with energy, and not on its length. The second set of values has scattering in proportion to the density of states, which in doped crystals missed measurements by more, nearly always falling short, and sometimes had the wrong sign.", "Doping only moves the Fermi level in the static crystal's bands, which is crude at 10²¹ per cm³. Phonon drag and polarons are left out, and whether the crystal can be so doped or so heated isn't calculated.", "The remaining notes are on the crystal's structure and ground state.", "In a wide-gap oxide of Ti, V, Nb, Ta, Mo or W, the gap in r²SCAN is typically 0 to 15% below the measured edge of absorption, by our tests."], "caution": "Some of these results are doubtful; see the notes after them.", "structure": {"cell": {"a": 6.719, "b": 7.09, "c": 7.309, "alpha": 91.03, "beta": 110.51, "gamma": 105.15}, "sites": [["Li", "2i", 0.229, 0.0518, 0.2496], ["Ga", "2i", 0.4048, 0.5998, 0.8199], ["Mo", "2i", 0.1774, 0.5334, 0.2842], ["Mo", "2i", 0.3314, 0.0755, 0.7872], ["O", "2i", 0.0914, 0.9822, 0.8299], ["O", "2i", 0.1146, 0.5518, 0.8465], ["O", "2i", 0.2412, 0.5396, 0.5404], ["O", "2i", 0.2525, 0.0753, 0.5381], ["O", "2i", 0.2807, 0.773, 0.2411], ["O", "2i", 0.3119, 0.3679, 0.2252], ["O", "2i", 0.422, 0.3414, 0.8887], ["O", "2i", 0.4812, 0.8837, 0.8462]], "relaxed_in": "r²SCAN", "starting_structure": "a measured one from the Crystallography Open Database"}, "values": {"net_doping_per_cm3": [1e+18, 1e+19, 1e+20, 1e+21], "seebeck_coefficient_microvolt_per_K": {"300 K": [-745, -546, -348, -152], "600 K": [-785, -586, -388, -185], "900 K": [-806, -608, -409, -208]}, "seebeck_coefficient_with_scattering_by_density_of_states_microvolt_per_K": {"300 K": [-736, -538, -342, -166], "600 K": [-799, -601, -402, -203], "900 K": [-814, -616, -417, -214]}, "seebeck_coefficient_by_axis_microvolt_per_K": {"best conducting": {"300 K": [-753, -554, -356, -157], "600 K": [-782, -584, -385, -180], "900 K": [-796, -597, -398, -195]}, "second": {"300 K": [-736, -538, -340, -148], "600 K": [-789, -590, -392, -192], "900 K": [-814, -616, -417, -217]}, "third": {"300 K": [-723, -524, -326, -132], "600 K": [-789, -590, -392, -199], "900 K": [-841, -643, -445, -252]}}, "conductivity_over_relaxation_time_1e18_per_ohm_m_s": {"300 K": [0.0036, 0.036, 0.35, 3.3], "600 K": [0.0029, 0.029, 0.29, 2.7], "900 K": [0.0024, 0.024, 0.24, 2.3]}, "conductivity_over_relaxation_time_by_axis_1e18_per_ohm_m_s": {"best conducting": {"300 K": [0.0065, 0.065, 0.65, 6.2], "600 K": [0.0053, 0.053, 0.53, 5.0], "900 K": [0.0043, 0.043, 0.43, 4.0]}, "second": {"300 K": [0.003, 0.03, 0.29, 2.6], "600 K": [0.0023, 0.023, 0.23, 2.2], "900 K": [0.002, 0.02, 0.2, 1.9]}, "third": {"300 K": [0.0013, 0.013, 0.13, 1.0], "600 K": [0.00094, 0.0094, 0.093, 0.85], "900 K": [0.00086, 0.0086, 0.086, 0.83]}}, "fermi_level_above_the_conduction_band_bottom_eV": {"300 K": [-0.17, -0.11, -0.05, 0.02], "600 K": [-0.38, -0.26, -0.14, -0.01], "900 K": [-0.61, -0.43, -0.25, -0.06]}, "conductivity_mass_in_electron_masses": {"300 K": [7.9, 7.9, 7.9, 8.6], "600 K": [9.8, 9.8, 9.9, 10], "900 K": [12, 12, 12, 12]}, "seebeck_mass_in_electron_masses": {"300 K": [7.0, 7.0, 6.9, 6.2], "600 K": [4.8, 4.8, 4.7, 4.2], "900 K": [3.8, 3.8, 3.7, 3.4]}, "highest_power_factor_over_relaxation_time_1e10_W_per_m_K2_s": {"300 K": 7.8, "600 K": 9.2, "900 K": 9.8}, "doping_at_that_power_factor_per_cm3": {"300 K": 7e+20, "600 K": 9e+20, "900 K": 1e+21}, "seebeck_coefficient_at_that_power_factor_microvolt_per_K": {"300 K": -181, "600 K": -192, "900 K": -208}, "gap_of_these_bands_eV": 3.95}, "ground_state": {"method": "r²SCAN", "program": "dft", "energy_above_hull_meV_per_atom": 0, "magnetic_order": "none"}, "notes_on_the_results": {"notes": ["The electrons are so heavy that they may hop rather than move in bands, which the calculation assumes.", "The bands have a gap of 3.95 eV, against a gap of 3.95 eV without spin–orbit coupling.", "Within 0.3 eV of their bottom, the conduction bands have minima at the zone-boundary point k = (0, 0.5, 0) (one valley), at the zone-boundary point k = (0, 0, 0.5) (one valley, 0.16 eV higher) and at the zone-boundary point k = (0.5, −0.5, 0) (one valley, 0.25 eV higher). Here k is in the reciprocal axes of the conventional cell. Valleys with a barrier of under 15 meV between them count as one.", "The highest power factor is sought among the dopings of 10¹⁷ to 10²¹ per cm³ that give the coefficient the carriers' own sign, and leave the Fermi level within 0.5 eV of the gap. At 900 K it is still rising at one of those limits."]}, "run_times": {"this_property": ["r²SCAN+SOC single point with band energies, 2 runs (24 atoms, 36 k-points): 35 s (bands at 71 k-points) and 56 s (bands at 40 k-points) on 16 vCPUs (Intel Xeon).", "BoltzTraP2, band interpolation and Boltzmann transport (24 atoms, 26 bands, 71 irreducible k-points): 6 s on 4 vCPUs (Intel Xeon).", "BoltzTraP2, band interpolation and search for valleys (24 atoms, 26 bands, 71 irreducible k-points): 3 s on 4 vCPUs (Intel Xeon).", "Together these used 25 vCPU-minutes."]}}